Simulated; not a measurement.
{"film": "amorphous InGaZnO₄ of low density (4.75 g/cm³)", "defect": "one added H", "series": "Added H atoms in amorphous InGaZnO₄ of low density (4.75 g/cm³), from site to site", "method": "Plane-wave PAW DFT in our DFT code, at the one k-point (¼, ¼, ¼) and at the film's own fixed lattice. r²SCAN found the structures, with the middle of a smooth cutoff at 330 eV in the searches and then at 540 eV. HSE06, DD-PBE0 and HISS are single points at those structures, at 510 eV. DD-PBE0 has 1/ε∞ = 0.337 of exact exchange, by the film's calculated ε∞, and HISS is a double range-separated hybrid. An even number of electrons was relaxed without spin, and then tested for a lower magnetic state in r²SCAN, but in the hybrids only at saddles with a narrow gap. \"HSE06, relaxed\" is no single point, but has each structure converged again in HSE06. At each charge DFT relaxed starting structures about the site, and for a full shell that stayed there a learned potential proposed more. The lowest form at the site was taken, which needn't be the lowest in the cell. Where hops were searched, it then settled, step by step, into any lower minimum that it reaches with its electrons kept, either over less than 0.2 eV or, if that minimum is no hop away, by a way no higher than its lowest hop. Values are for the settled form unless they say otherwise. H was searched throughout one sphere, of radius 3.5 Å about an O, so its forms lie at different places. At +1 it's a hydroxyl. At −1 it was searched as H⁻ on metal, and separately as a hydroxyl beside two electrons that metals trap within 4.2 Å of the H, and a level takes the lower of those in each method unless it says otherwise. That second search mostly began by drawing two metals together as the O between them made way. It had no learned potential, hops or settling, so how fast its form arises is unknown, and charge 0 wasn't started from it. A formation energy has the Fermi level at the conduction edge, counts O from ½O₂ and H from ½H₂ at rest, and has Kumagai and Oba's correction for a charge's images. A level (q/q′) is the Fermi level at which those charges tie. Levels are counted from the same method's conduction edge in the perfect cell, with its atoms at rest, so a negative one is in the gap and a positive one in the band. That edge is at Γ, from a 2×2×2 mesh. Electrons that spread over more than a quarter of the atoms are the band's, and give no value. Atoms' shares and charges, lengths and harmonic wavenumbers are r²SCAN's. A free energy adds the ideal gas and three modes for each atom that comes or goes, and no other change in the film's vibrations or edges. To see whether the glass itself had relaxed, each full shell's form was undone, with any missing O put back in the best of up to 25 holes. A form one hop away wasn't, and may include such a gain. It's the end of one of the lowest few hops, and others may end lower. In, Ga and Zn count as bonded to O within 2.65, 2.35 and 2.5 Å, and to H within 2.45, 2.2 and 2.25. A bond to O is broken or made if it passes that by 0.15 Å on both sides. Coordinates are in Å from the O, the vacant site, the H or the middle of two H.", "film's_making": "The film is modelled by 8 cubic, periodic and stoichiometric cells of 168 atoms, with no surface and no hydrogen of their own. A learned potential cooled each from a melt, at 10 K/ps from 1,900 to 700 K, in a swollen box that it then released, which left it less dense, with wider voids. r²SCAN relaxed the cells to zero pressure, though a cube keeps a shear stress of about 1 GPa, and aged them: it put a vacancy (neutral, and +2) or a proton at each O, or a hydride beside each metal atom, relaxed, undid that and relaxed again, and kept any form that was over 0.04 eV lower with no O–O or metal–metal bond. A wider search can still find lower ones. A sputtered or ALD film isn't made so, and its structure may differ.", "known_errors": "At 34 sites r²SCAN's search was repeated with twice the effort and another seed. Of their 60 forms, 49 kept their energy within 0.05 eV. Seven came out lower, by up to 0.4 eV (about 30% of r²SCAN's gap), and four higher, by up to 0.75. Forms in five compositions were relaxed again in cells eight times as large, in r²SCAN at the lower cutoff and with no new search. Some bare vacancies then gave their electrons to the band, and fell by 0.4 to 1.5 eV (30% of r²SCAN's gap or more), so the small cell can hold forms that a film wouldn't. They were all three neutral ones whose filled level lay within 0.3 eV of the conduction edge, three of 13 from there to 0.7, and seven of nine at +1 within 0.6, but none of 13 deeper forms. With electrons kept at the defect, 39 levels moved by 0.05 eV (root mean square; 4% of that gap), and 81 formation energies by 0.06, but 20 others, in which more than five atoms move over 0.5 Å, by 0.18 (15%). At the same structures, 16 r²SCAN levels differed in VASP by 0.04 eV, and 40 formation energies by 0.07 (root mean squares; 3 and 5% of the gap). From each method's conduction edge, 29 levels lay on average 0.57 eV higher in r²SCAN than in the RPA with G₀W₀'s edge, and 0.40 higher in HSE06 (19 and 14% of G₀W₀'s gap). DD-PBE0's and HISS's differed from the RPA's by 2 and 5% of it (root mean squares), though their gaps are 17% wider. Those tests were made before the hydroxyl was searched at −1. With about twice the starts its energy stayed within 0.05 eV at 17 of 24 sites, fell at six, by up to 0.3 eV (about 25% of r²SCAN's gap), and rose at one, by 0.4. A site then also starts from the whole cell's other minima, which lowered about one in eight, by a median of 0.3 eV and up to 1.2. Others may be missed by as much. In cells eight times as large, 20 forms with two electrons trapped beside one H were relaxed again too. Five of the nine whose filled level lay over r²SCAN's conduction edge or within 0.3 eV of it gave them to the band, but none of 11 deeper ones. With their electrons kept, their levels moved by 0.05 eV (root mean square; 3% of r²SCAN's gap). With the hydroxyl, 13 r²SCAN levels differed in VASP by 0.02 eV (2% of the gap), and 11 lay on average 0.57 eV over the RPA's, HSE06's 0.36 over, DD-PBE0's 0.04 under and HISS's 0.06 over (19, 12, 1 and 2% of G₀W₀'s gap). The correction for images puts its whole charge at the H, which by a model of two point charges lowers its level by about 0.02 eV.", "lab_check": "We found no measured thermodynamic level or formation energy of this defect in an amorphous film, so those and their trends with composition are unchecked. r²SCAN and HSE06 make H a shallow donor in crystalline ZnO, In₂O₃ and β-Ga₂O₃, as H or muonium is observed to be, while DD-PBE0 and HISS put its (+1/−1) level 0.3 eV under β-Ga₂O₃'s conduction edge. In dense amorphous InGaZnO₄ each method makes the lowest H⁺ stabler than the lowest H⁻ up to the conduction edge, in all eight cells, and in HSE06 no neutral atom was stable at any of 58 sites, as measured carriers and muons imply. A hydroxyl beside two trapped electrons, which was searched after that check, is stabler than the cell's lowest H⁺ at the edge in one of them in DD-PBE0 and HISS, and in none in r²SCAN or HSE06. With no bar set, H⁻'s filled level there (at the 50 or so sites where it stood out from the valence band) was on average 27% shallower in HSE06 than a measured state that grows with H but may be OH's, and 3 to 6% deeper in HISS and DD-PBE0. Five of hydrogen's harmonic wavenumbers in crystalline ZnO and In₂O₃ were 5.3% from measured ones in r²SCAN (root mean square, with the stretches' anharmonicity taken out), which just misses our bar of 5%. HSE06's gap of amorphous InGaZnO₄ is 21% under measured ones, and DD-PBE0's and HISS's are 8 to 9% over.", "cell": {"atoms": "In24 Ga24 Zn24 O96", "side_Å": 13.71, "film's_density_g/cm³": 4.75}, "site": "cell 4, site 97, an O that was chosen at random, apart from its cell's others", "cell's_gap_eV": {"r²SCAN": 1.08, "HSE06": 2.24, "DD-PBE0": 3.78, "HISS": 3.04, "HSE06, relaxed": 2.31}, "calculated_static_permittivity_in_the_correction": 8.0, "charges": [{"charge": "+1", "starting_structures": "47, of which 10 went to another place or bonding", "hydrogen_is": "a hydroxyl", "hydrogen": [{"nearest_O_Å": 1.003, "next_O_Å": 1.65, "between_those_O_Å": 2.61, "nearest_O's_metals": "Ga at 1.87 Å (4 O), In at 2.12 Å (5 O)", "Bader_charge_e": 0.64}], "from_the_chosen_site_Å": 2.85, "film's_change": {"furthest_move": "Zn by 3.66 Å", "move_over_0.5_Å": "2 Zn, 1 In and 3 O", "bonds_broken": "4 Zn–O", "bonds_made": "1 In–O and 4 Zn–O"}, "atoms_within_3.5_Å_xyz": "H 0.00 0.00 0.00; O 0.56 0.42 -0.72; O -0.40 -0.58 1.49; Ga 1.93 1.20 0.29; In 0.66 -1.00 -2.30; O 0.15 -2.60 -0.60; Zn 1.41 -0.98 2.31; O 1.20 2.23 1.65; O 2.79 -0.18 1.20; Ga -1.80 -1.73 1.79; Zn -0.88 0.53 2.99; O -1.32 -1.48 -2.62; Zn -1.76 -2.61 -1.08; O -2.92 -1.84 0.35", "H's_wavenumbers_cm⁻¹": [3008, 1262, 887], "of_which_the_images'_correction_in_r²SCAN_eV": 0.14}, {"charge": "0", "searched_without": "any start from the hydroxyl beside trapped electrons, which with one electron may be a form too, and the lowest", "starting_structures": "2, of which 1 trapped their charge elsewhere in the film and 1 gave electrons to the conduction band", "no_form": "r²SCAN found none here, and the hybrids weren't tried."}, {"charge": "−1", "searched_as": "H⁻ on metal", "starting_structures": "44, of which 15 went to another place or bonding", "hydrogen_is": "H on metal", "hydrogen": [{"nearest_O_Å": 2.831, "its_metals": "In at 1.74 Å (4 O)", "Bader_charge_e": -0.36}], "from_the_chosen_site_Å": 2.39, "film's_change": {"furthest_move": "Zn by 0.94 Å", "move_over_0.5_Å": "1 Zn and 1 O", "bonds_broken": "1 Zn–O", "bonds_made": "2 Zn–O"}, "atoms_within_3.5_Å_xyz": "H 0.00 0.00 0.00; In 0.88 -0.26 1.48; O -0.83 -0.95 -2.53; O -1.08 -1.10 2.41; O 2.73 0.70 0.99; In -2.44 -1.50 0.88; O -1.25 -2.93 -0.20; O -3.20 -0.21 -0.43; Ga -0.43 -2.63 -1.84; O 2.38 -0.40 -2.20; O 1.73 -2.26 1.63; In 0.79 0.33 -3.22", "H's_wavenumbers_cm⁻¹": [1711, 585, 406], "highest_filled_Kohn–Sham_level_with_over_8%_on_H,_where_near_or_over_the_valence_edge_eV": {"r²SCAN": -1.31, "HSE06": -2.21, "DD-PBE0": -3.69, "HISS": -2.99, "HSE06, relaxed": -2.25}, "of_which_the_images'_correction_in_r²SCAN_eV": 0.14, "a_lower_form_one_hop_away": {"hop": "from H on metal to a hydroxyl", "barrier_in_r²SCAN_eV": 1.08}, "to_add_for_a_free_energy_eV": {"for its H, against 0.05 bar of H₂": {"100 °C": 0.28}}}, {"charge": "−1", "searched_as": "a hydroxyl beside two trapped electrons", "starting_structures": "95, of which 15 gave electrons to the conduction band, 18 went to another place or bonding and 12 trapped their charge elsewhere in the film", "hydrogen_is": "a hydroxyl", "hydrogen": [{"nearest_O_Å": 0.966, "next_O_Å": 2.33, "between_those_O_Å": 2.6, "nearest_O's_metals": "Zn at 2.02 Å (4 O), Zn at 2.16 Å (5 O), In at 2.31 Å (3 O)", "Bader_charge_e": 0.58}], "trapped_electrons": {"in_a_bond_whose_level_is_mixed_with_r²SCAN's_highest_valence_state,_or_lies_under_it": "In with 3 O (and gains 0.58 e), In with 3 O (and gains 0.54 e)", "closest_of_those_metals": "In–In at 2.72 Å, against 3.76 in the perfect film"}, "from_the_chosen_site_Å": 1.7, "film's_change": {"furthest_move": "In by 1.42 Å", "move_over_0.5_Å": "1 In and 1 O", "bonds_broken": "3 In–O", "bonds_made": "1 Zn–O"}, "atoms_within_3.5_Å_xyz": "H 0.00 0.00 0.00; O 0.76 -0.59 -0.10; O -1.60 -1.69 -0.04; Zn 0.18 -2.47 0.80; Zn 2.16 -0.55 1.36; In 1.03 -0.75 -2.38; O -2.10 0.85 1.57; Ga -2.05 -1.00 1.58; O -1.42 2.09 -1.36; Ga -2.62 1.73 0.00; O -0.60 -1.72 2.57; O -0.74 -0.26 -3.19", "H's_wavenumbers_cm⁻¹": [3738, 829, 564], "trapped_electrons'_Kohn–Sham_level_eV": {"HSE06": -1.71, "DD-PBE0": -3.05, "HISS": -2.27, "HSE06, relaxed": -1.76}, "of_which_the_images'_correction_in_r²SCAN_eV": 0.13, "to_add_for_a_free_energy_eV": {"for its H, against 0.05 bar of H₂": {"100 °C": 0.43}}, "relaxed_at_+1,_in_r²SCAN_at_the_lower_cutoff": {"over_the_form_given_at_+1_eV": 0.94, "film's_furthest_atom_from_its_first_place_Å": 0.64}}], "note_on_the_runs": "A run of rough relaxations has up to four, with the time of all and the steps of the longest.", "run_times": ["rough r²SCAN relaxations of a search, in our DFT code, 29 runs (168 to 169 atoms): 62 to 672 s each on 8 vCPUs (AMD EPYC, Intel Xeon).", "relaxations with a learned potential, and not DFT, 2 runs (169 atoms): 5 to 6 s each on one shared H100.", "rough r²SCAN relaxations of a search, in our DFT code, 29 runs (168 to 169 atoms): 148 to 3,526 s each on 4 vCPUs (AMD EPYC, Intel Xeon).", "r²SCAN relaxation and single point, in our DFT code, 5 runs (168 to 169 atoms): 179 to 595 s each on 8 vCPUs (AMD EPYC, Intel Xeon).", "single points in HSE06, DD-PBE0, HISS, with the search for lower states, in our DFT code, 3 runs (168 to 169 atoms): 43 to 52 s each on one H100.", "HSE06 relaxation and single point, in our DFT code, 3 runs (168 to 169 atoms): 27 to 34 s each on one H100.", "r²SCAN force constants by finite differences, in our DFT code, 3 runs (169 atoms): 317 to 1,191 s each on 8 vCPUs (AMD EPYC, Intel Xeon).", "single points in HSE06, DD-PBE0, HISS, with the search for lower states, in our DFT code (169 atoms): 52 s on one H200.", "HSE06 relaxation and single point, in our DFT code (169 atoms): 30 s on one H200.", "the molecule H₂ in each method, in our DFT code (2 atoms): 55 s on one H200.", "rough r²SCAN relaxations of a search, in our DFT code (168 atoms): 8 s on one H200.", "r²SCAN relaxation and single point, in our DFT code (168 atoms): 14 s on one H200.", "single points in r²SCAN, HSE06, DD-PBE0, HISS, with the search for lower states, in our DFT code (168 atoms): 135 s on one H200.", "single points in HSE06, with the search for lower states, in our DFT code (168 atoms): 42 s on one H200."]}